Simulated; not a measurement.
{"title": "Cl₂ breaking the Ge–Ge back bond of (*Ge)₃GeF, on Ge(111), with one F on each top Ge atom", "sort": "cleavage of a back bond", "process": "chemical etching, by neutral molecules or atoms in a vacuum, with no ions, light or solvent", "equation": "(*Ge)₃GeF + Cl₂(g) → (*Ge)₂GeClF + *GeCl", "notation": "A star marks an atom that is bound to the rest of the solid, a dot a dangling bond, and (g) one molecule or atom in the gas.", "surface": "Ge(111), with one F on each top Ge atom. It was made from the H-ended face, with F in place of each H.", "molecules": ["Cl₂, chlorine"], "series": [{"series": "A molecule breaks one of a surface atom's bonds (the proton's relay: none; the surface: Ge(111), with one F on each top Ge atom; the site: 1; the bond: to *Ge (a back bond); the atom's end groups: F; the atom's bonds to the solid: 3)", "what_changes": "the etchant", "here": "Cl₂"}, {"series": "A molecule breaks one of a surface atom's bonds (the etchant: Cl₂; the proton's relay: none; the atom's end groups: F; the atom's bonds to the solid: 3; the kind of bond: one to the solid)", "what_changes": "the surface and its site", "here": "Ge(111), with one F on each top Ge atom; site 1; (*Ge)₃GeF; bond to *Ge (a back bond)"}, {"series": "A molecule breaks one of a surface atom's bonds (the etchant: Cl₂; the proton's relay: none; the surface: Ge(111), with one F on each top Ge atom; the site: 1; the atom's end groups at first: F; the kind of bond: one to the solid; the earlier steps' gas: F₂)", "what_changes": "the number of earlier steps on that atom", "here": "0, (*Ge)₃GeF, bond to *Ge (a back bond)"}], "method": {"slab": "The slab was cut from the bulk crystal, with 3 bilayers and an H-capped back. The lowest bilayer and its H are held. For this record DFT relaxed all but the 27 held atoms of the slab's 72 (Ge₅₄H₉F₉), in a periodic cell of 12.00 by 12.00 Å at 120° (1.25 nm²) that is 25 Å high.", "dft": "Plane-wave PAW DFT, with a cutoff of 570 eV (around which the plane waves fade out), a 2×2 mesh of k-points shifted from Γ by 0.5 and 0.5 of a step, Gaussian smearing of 0.01 eV and a dipole correction. Each gas is one molecule in a box, at the same cutoff. Structures were converged on r²SCAN+rVV10's own forces, to 0.03 eV/Å unless a doubt says otherwise, by our optimiser, in which a learned potential only chooses the next point. Each energy is then a single point with a search for lower electronic states, magnetic ones included. The values in HSE06-D3(BJ), rev-vdW-DF2, RPBE and ωB97M-V are such single points on r²SCAN+rVV10's structures, and not those methods' own minima or saddles. RPBE has no dispersion term, so can put a state that dispersion binds, as it does a large adsorbed molecule, far too high.", "search": "Paths were searched with the potential PET-MAD (PET-MAD-S 1.6, learned from r²SCAN without spin), with D3(BJ) added. From 3 choices of reacting atoms it relaxed 80 poses with the bonds half made, tried to climb from 4 of them to saddles, and drove the bonds from 26 other starts, and found 0 paths. A path, or another reaction altogether, may exist. Beside those counts, a second search from 23 new starts, with another learned potential, offered DFT no further path. Paths that begin after some other reaction were refused. That was so for 26 of the first search's tries, so another reaction may come first. Products with no other broken bond were also sought from every side of the bond. A further try sought open lines along which to lead the etchant to the bond, but none looked promising in PET-MAD, so DFT followed none.", "zero_point_terms": "They are harmonic, from the vibrations of 12 atoms at and around the reacting bonds, with all the others held.", "warnings": "The optimiser's points go through the program's interface for dynamics, which can warn of a trajectory's energy whenever the search jumps to an unrelated structure. A real change of electronic state at a given structure shows against its single point, and is then listed as a doubt."}, "known_errors": ["Where 17 saddles from the same search were set against experiments, mostly for small molecules on silicon and metals, r²SCAN+rVV10's energy from the gas was off by 0.38 eV on average (70% of their mean size), and too low in 16. Against seven measured activation energies of eliminations from silanes, halodisilanes and germanes in the gas, r²SCAN+rVV10 with zero-point terms was off by 0.18 eV on average (8%), and missed our mark on the changes between like reactions (0.28 eV off, or about 100% of their mean size). On those molecules ωB97M-V (7%) and CCSD(T) (5%) met our marks. The highest step of one atom's removal didn't predict the measured activation energies of eight whole etches of Si and SiO₂, and missed our mark. Three of those, all by halogens or their atoms, had a stage for which no path to a stable product was found, and the other five were off by 0.8 eV on average (about 80%).", "In a random 44 steps with a whole barrier, a harder search from another seed moved that by a mean 0.04 eV (3%), and lowered no highest saddle by over 0.05 eV, but in two it found only a barrier 0.3 or 0.5 eV (5 or 48%) higher. Of eight with a partial or stray path, it lowered one by 1.05 eV (75% of those barriers' mean). Of 11 with no barrier, it gave a saddle in one. ", "Energies are electronic ones, extrapolated to no smearing, with no zero-point, thermal or entropy terms and no spin–orbit coupling. They hold for this slab and coverage, and the slab's size wasn't varied for this case."], "doubts": ["In this step both of the molecule's halves form new bonds. A step in which one atom is taken and the rest escapes as a radical wasn't searched, and may be easier.", "Some of these results are doubtful; see the notes after them."], "reacting_bonds": {"mechanism_searched": "The reacting Ge atom gains Cl, and the Ge atom from which it parts gains Cl.", "where_the_product's_search_began": "directly", "bonds_to_form": ["Ge46–Cl73", "Ge39–Cl74"], "bonds_to_break": ["Cl73–Cl74", "Ge46–Ge39"]}, "outcome": "No path for this step was found, so the barrier is unknown. The search ended thus: “The search with the potential found no path.” The product is the lowest that a separate search with the potential found, relaxed by DFT. That was the first search's, and one with just the named bonds changed was then found.", "values": [{"quantity": "barrier", "definition": "No path was found.", "eV": null}, {"quantity": "reaction energy, with further reactions", "definition": "The energy of the surface after the step less that of the reactants apart. It's negative where the step releases energy. It isn't that of the equation as written, since other bonds have changed too (in the surface after the step, Ge30–Ge39 parted).", "eV": {"r²SCAN+rVV10": -1.15, "HSE06-D3(BJ)": -0.77, "rev-vdW-DF2": -1.14, "RPBE": -0.4, "ωB97M-V": -0.95}, "agreement": "The slab's 4 methods with dispersion agree on the sign, and span 0.38 eV, or 33% of r²SCAN+rVV10's value. RPBE, without dispersion, has the same sign as r²SCAN+rVV10.", "zero_point_term_to_add_eV": {"r²SCAN+rVV10": 0.02}}, {"quantity": "reaction energy to the lowest product found", "definition": "The same equation's energy, to the lowest product of a separate search over sites and conformers, which a learned potential proposed and DFT relaxed. No path to that product was calculated. This case's series take this value. Its route or site: directly. In it Ge39 is bonded to Cl74, Ge54, Ge48 and Ge30; Ge46 is bonded to F64, Cl73, Ge40, Cl74 and Ge37; Cl73 is bonded to Ge46; Cl74 is bonded to Ge39 and Ge46. In the lowest product Cl74 bridges Ge39 and Ge46, which the equation doesn't show.", "eV": {"r²SCAN+rVV10": -0.66, "HSE06-D3(BJ)": -0.36, "rev-vdW-DF2": -0.44, "RPBE": 0.52, "ωB97M-V": -0.43}, "agreement": "The slab's 4 methods with dispersion agree on the sign, and span 0.30 eV, or 45% of r²SCAN+rVV10's value. RPBE, without dispersion, has the opposite sign to r²SCAN+rVV10."}], "states": {"about": "All of these are r²SCAN+rVV10's, unless a key names another method. An atom's number is its place in the cell, and a bonded neighbour is any atom within about 1.3 times the sum of the covalent radii, which at a saddle can be a mere contact. Energies count from the surface before the step, with any arriving gas far away. Bader's charges are left out where their basins were doubtful, and on a slab with covalent bonds between like atoms, where their signs can mislead. Löwdin's are on another scale, and are too positive by the electrons that their orbitals miss, as their mean shows. A slab's gap and edges are those of the whole thin slab at its k-points, surface states and underside included, so they aren't the material's own. Those points omit Γ, so they can overstate even the slab's gap, and serve only to compare states. Where a molecule has no bound empty level, its LUMO is a state of its box. The dipole is the whole cell's, and is positive where its positive end is on top.", "in_order": [{"state": "the surface before the step", "is": "a minimum", "lengths_Å": {"Ge46–Ge39": 2.43}, "bonded_neighbours_Å": {"Ge39": "Ge54 2.43, Ge46 2.43, Ge48 2.43, Ge30 2.45", "Ge46": "F64 1.73, Ge40 2.43, Ge39 2.43, Ge37 2.43"}, "loewdin_charges_e": {"Ge39": -0.07, "Ge46": 0.65, "mean of all atoms": 0.03}, "gap_eV": {"r²SCAN+rVV10": 1.37, "HSE06-D3(BJ)": 1.73}, "band_edges_from_the_vacuum_eV": {"r²SCAN+rVV10": {"highest_filled": -7.38, "lowest_empty": -6.01}, "HSE06-D3(BJ)": {"highest_filled": -7.7, "lowest_empty": -5.97}}, "dipole_e_Å": -1.93}, {"state": "the arriving gas", "is": "a molecule of Cl₂", "lengths_Å": {"Cl73–Cl74": 1.99}, "bonded_neighbours_Å": {"Cl73": "Cl74 1.99", "Cl74": "Cl73 1.99"}, "loewdin_charges_e": {"Cl73": 0.05, "Cl74": 0.05, "mean of all atoms": 0.05}, "homo_lumo_gap_eV": {"r²SCAN+rVV10": 3.47, "HSE06-D3(BJ)": 4.75}}, {"state": "the surface after the step", "is": "a minimum", "energy_eV": -1.15, "lengths_Å": {"Ge46–Cl73": 2.32, "Ge39–Cl74": 2.13, "Cl73–Cl74": 3.32, "Ge46–Ge39": 3.81}, "bonded_neighbours_Å": {"Ge39": "Cl74 2.13, Cl73 2.34, Ge48 2.47, Ge54 2.47", "Ge46": "F64 1.75, Cl73 2.32, Ge37 2.42, Ge40 2.42", "Cl73": "Ge46 2.32, Ge39 2.34", "Cl74": "Ge39 2.13"}, "loewdin_charges_e": {"Ge39": 0.49, "Ge46": 0.75, "Cl73": -0.01, "Cl74": -0.12, "mean of all atoms": 0.03}, "gap_eV": {"r²SCAN+rVV10": 1.23, "HSE06-D3(BJ)": 1.61}, "band_edges_from_the_vacuum_eV": {"r²SCAN+rVV10": {"highest_filled": -6.75, "lowest_empty": -5.52}, "HSE06-D3(BJ)": {"highest_filled": -7.04, "lowest_empty": -5.42}}, "dipole_e_Å": -1.38, "other_bonds_since_the_reactants": "Ge39–Cl73 formed, and Ge30–Ge39 parted"}]}, "structures": {"about": "Positions in Å of the reacting groups and the atoms that hold them, with the vacuum along +z. The minima and saddles are r²SCAN+rVV10's. The slab is periodic in its plane, so two bonded atoms may be printed a cell apart.", "the surface before the step": "Ge30 4.01 4.62 11.61; Ge37 2.01 8.08 14.07; Ge39 4.00 4.62 14.06; Ge40 6.01 8.08 14.06; Ge46 4.01 6.93 14.81; Ge48 6.01 3.46 14.81; Ge54 2.01 3.46 14.81; F64 4.01 6.92 16.55", "the surface after the step": "Ge30 4.01 4.61 12.06; Ge37 1.90 8.12 13.97; Ge39 4.01 3.89 15.94; Ge40 6.11 8.12 13.97; Ge46 4.00 7.60 15.06; Ge48 6.23 3.34 15.02; Ge54 1.79 3.34 15.02; F64 4.01 8.87 16.28; Cl73 4.00 6.07 16.80; Cl74 4.01 2.92 17.83"}, "notes_on_the_results": {"doubts": ["By the surface after the step, Ge30–Ge39 parted too. The equation doesn't show that, and the energies include it.", "In the surface after the step Cl73 bridges Ge39 and Ge46, which the equation doesn't show."]}, "run_times": ["r²SCAN+rVV10 relaxation, with the learned potential PET-MAD choosing the steps, 7 runs (72 to 74 atoms): 61 to 176 s each on 16 vCPUs (AMD EPYC, Intel Xeon, Intel Xeon 6975P-C).", "r²SCAN+rVV10 single point, with a search for lower electronic states, 13 runs (72 to 74 atoms): 103 to 839 s each on 16 vCPUs (AMD EPYC, AMD EPYC 9755, Intel Xeon, Intel Xeon 6975P-C).", "search for the step's paths with the learned potential PET-MAD and D3(BJ), 2 runs (74 atoms): 610 to 2,190 s each on 16 vCPUs (AMD EPYC, Intel Xeon).", "starts for a second search with the learned potential PET-MAD and D3(BJ), 2 runs (74 atoms): 259 to 281 s each on 8 vCPUs (AMD EPYC).", "searches for saddles and their ends with a learned potential, and not DFT, 2 runs (74 atoms): 20 to 114 s each on one shared H100.", "search for the lowest product with the learned potential PET-MAD and D3(BJ) (74 atoms): 89 s on 16 vCPUs (Intel Xeon).", "r²SCAN+rVV10 relaxation of a molecule in the DFT code, with the learned potential PET-MAD choosing the steps (2 atoms): 18 s on 8 vCPUs (AMD EPYC).", "r²SCAN+rVV10 single point of a molecule in the DFT code, with a search for lower electronic states (2 atoms): 18 s on 8 vCPUs (AMD EPYC).", "rev-vdW-DF2 single point of a molecule in the DFT code, with a search for lower electronic states (2 atoms): 14 s on 8 vCPUs (AMD EPYC).", "RPBE single point of a molecule in the DFT code, with a search for lower electronic states (2 atoms): 6 s on 8 vCPUs (AMD EPYC).", "HSE06-D3(BJ) single point of a molecule in the DFT code, with a search for lower electronic states (2 atoms): 15 s on 8 vCPUs (AMD EPYC).", "ωB97M-V single point of a molecule in the DFT code, with a search for lower electronic states (2 atoms): 20 s on 8 vCPUs (AMD EPYC).", "rev-vdW-DF2 single point, with a search for lower electronic states, 4 runs (72 to 74 atoms): 89 to 198 s each on 16 vCPUs (AMD EPYC, Intel Xeon, Intel Xeon 6975P-C).", "RPBE single point, with a search for lower electronic states, 4 runs (72 to 74 atoms): 75 to 281 s each on 16 vCPUs (AMD EPYC, Intel Xeon, Intel Xeon 6975P-C).", "HSE06-D3(BJ) single point, with a search for lower electronic states, 3 runs (72 to 74 atoms): 26 to 33 s each on one H100.", "ωB97M-V single point, with a search for lower electronic states, 3 runs (72 to 74 atoms): 59 to 73 s each on one H100.", "r²SCAN+rVV10 force constants by finite differences in the DFT code, 6 runs (72 to 74 atoms): 1,272 to 4,057 s each on 16 vCPUs (AMD EPYC 9755, Intel Xeon 6975P-C).", "r²SCAN+rVV10 force constants by finite differences in the DFT code (2 atoms): 26 s on 8 vCPUs (AMD EPYC).", "single points on a second search's paths with the learned potential PET-MAD and D3(BJ) (74 atoms): 51 s on 4 vCPUs (Intel Xeon).", "r²SCAN+rVV10 search for saddles and their ends in the DFT code, with the learned potential PET-MAD choosing the steps, 2 runs (74 atoms): 4,190 to 12,340 s each on 16 vCPUs (Intel Xeon).", "HSE06-D3(BJ) single point, with a search for lower electronic states (72 atoms): 1,541 s on 16 vCPUs (Intel Xeon).", "rev-vdW-DF2 single points on 3 structures in the DFT code, with a search for lower electronic states (74 atoms): 1,077 s on 16 vCPUs (AMD EPYC 9755).", "RPBE single points on 3 structures in the DFT code, with a search for lower electronic states (74 atoms): 967 s on 16 vCPUs (Intel Xeon 6975P-C).", "HSE06-D3(BJ) single points on 3 structures in the DFT code, with a search for lower electronic states (74 atoms): 97 s on one H100.", "single points of a molecule or a capped cluster in HSE06-D3(BJ), ωB97M-V, r²SCAN+rVV10, in a triple-zeta basis, in the DFT code, 2 runs (38 to 40 atoms): 75 to 94 s each on 16 vCPUs (AMD EPYC 9755, Intel Xeon 6975P-C).", "single points of a molecule or a capped cluster in HSE06-D3(BJ), ωB97M-V, r²SCAN+rVV10, in a triple-zeta basis, in the DFT code (2 atoms): 4 s on 8 vCPUs (AMD EPYC).", "search for open lines to the bond with the learned potential PET-MAD and D3(BJ) (74 atoms): 326 s on 16 vCPUs (AMD EPYC).", "search for an intact product with the learned potential PET-MAD and D3(BJ) (74 atoms): 269 s on 16 vCPUs (AMD EPYC)."]}